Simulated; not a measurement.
{"formula": "Sc6SiBi2", "space_group": "P-62m", "property": "Bader charges", "method": {"name": "r²SCAN, with Bader's analysis of the density", "program": "our DFT code", "known_error": "In our tests on over 100 crystals, our DFT code's and VASP's mean charges of an element differed by 0.01 e in the median, and by about 0.3 e at most, in perchlorates, where our DFT code's match a calculation with all the electrons."}, "notes": ["A Bader charge is not an oxidation state: in a salt it's usually smaller, and in an alloy it also counts how the atoms share the space.", "Our own script averages the atoms' charges, and gives any maximum of the density on a bond between two like atoms of a non-metal or metalloid to those atoms.", "Electrons between the atoms, as in an electride, count as an atom's unless the density has a maximum there.", "The values leave out spin–orbit coupling.", "The remaining notes are on the crystal's structure and ground state.", "r²SCAN can give a metal moments that are too large, or that the real one lacks, and can choose the wrong order."], "caution": "The crystal's structure or ground state is in some doubt; see the notes after the results.", "structure": {"cell": {"a": 7.647, "c": 4.107}, "sites": [["Sc", "3f", 0.3886, 0, 0], ["Sc", "3g", 0.7637, 0, 0.5], ["Si", "1a", 0, 0, 0], ["Bi", "2d", "1/3", "2/3", 0.5]], "relaxed_in": "r²SCAN", "starting_structure": "a calculated one from the Alexandria database"}, "values": {"mean_charges_e": {"Sc": 1.24, "Si": -3.09, "Bi": -2.16}, "mean_basin_volumes_Å3": {"Sc": 14.6, "Si": 36.5, "Bi": 41.9}}, "ground_state": {"method": "r²SCAN", "program": "our DFT code", "energy_above_hull_meV_per_atom": 1, "magnetic_order": "ferromagnetic", "kind_of_order_is_decided_in_this_method": false}, "notes_on_the_results": {"notes": ["The remaining notes are on the crystal's structure and ground state.", "The magnetic order is undecided, since the lowest states are too close to rank with confidence."]}, "run_times": {"this_property": ["Our DFT code, r²SCAN single point with Bader charges (9 atoms, 576 k-points, spin-polarised): 2.3 min on 4 vCPUs (AMD EPYC)."]}}